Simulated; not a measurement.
{"material": "amorphous SiO₂/largely crystalline HfO₂ with an oxide layer of 75% Gd and 25% Lu", "family": "dipole layers between amorphous silica and largely crystalline hafnia", "design": {"dopant": "Gd", "codopant": "Lu", "share": 25}, "added_cations_1e14_per_cm2": {"Gd": 5.44, "Lu": 1.81}, "method": "Learned potentials made this structure. NEP89 quenched the two films, and PET-MAD relaxed them, and then, with every mass set to 25 u, melted the middle of the stack at 5000 K, held it at 3200 K for 4.5 ps, cooled it to 1400 K in 9 ps and then to 100 K, and relaxed it. r²SCAN in VASP at 420 eV (PAW, Γ point, dipole correction) then relaxed it for up to 12 steps, towards 0.12 eV/Å. Atoms tagged 0 stayed where the potentials put them, and those tagged 2 moved as one body. A threshold shift is the vacuum step of a blank, which is the same stack with a layer of HfO₂, less this stack's. The learned potential is poor for open 4f shells, so it melted Y in place of Gd, and only the DFT relaxation tells the two apart. There Gd is trivalent, with its 4f electrons held in the core, so their levels are left out of the gap. Our DFT code has no PAW file of Eu, Gd or Yb with 4f in the core, so VASP calculated these cells. The undoped ones are our DFT code's.", "check_against_measurements": "This method missed its check: for six elements, differences between mean shifts were 0.32 V off, where 0.25 was allowed and predicting no change gives 0.44. That supports a large change's direction, and not its size. The other quantities are unchecked. Measured with Gd alone, in other stacks: about −0.35 V from a cap of unknown dose, though +0.11 V without the gate's silicon overlayer (Caraveo-Frescas et al., Applied Physics Letters, 2012). No measured shift was compared for Lu.", "limits": "There is no silicon channel, gate metal or fixed charge, and the layer was put at the interface by hand. The potentials have no explicit long-range electrostatics. PET-MAD's energies favour large dipoles more than r²SCAN's do, so it probably exaggerates differences between layers. The slab's free faces can set its gap. The melt's height is fixed by an assumed volume for each oxide, which the added thickness mostly repeats.", "note": "This is one small glass. Its step scatters from glass to glass by 0.6 to 1.2 V, depending on the layer, so only the mean of many is a prediction. A state's shares are of its weight inside VASP's PAW spheres, and another division would give other shares.", "zero_of_the_shifts": "The blank only adds HfO₂ to HfO₂, which should shift nothing, yet its vacuum step lies 0.26 ± 0.05 V from that of the stack with no layer, for an unknown cause. So the zero of these shifts is unsure by about that much, and those from the blank were mostly more negative than the measured ones.", "threshold_shift_of_all_cells_V": {"mean": -0.464, "standard_error": 0.085, "cells": 128, "mean_from_the_stack_with_no_layer": -0.2}, "r2SCAN": {"vacuum_step_hafnia_less_silica_eV": -2.183, "slab_gap_eV": 2.505, "highest_filled_state_shares": {"Si": 0.02, "O": 0.97, "Hf": 0.0, "Lu": 0.0, "Gd": 0.02}, "lowest_empty_state_shares": {"Si": 0.0, "O": 0.23, "Hf": 0.77, "Lu": 0.0, "Gd": 0.0}, "threshold_shift_V": 0.162, "largest_force_left_eV_per_angstrom": 0.599, "dopants": {"Gd": {"effective_coordination_number": 4.65, "oxygen_bond_angstrom": 2.256, "share_of_its_oxygens_on_Si": 0.46, "share_of_its_oxygens_on_Hf": 0.62}, "Lu": {"effective_coordination_number": 5.41, "oxygen_bond_angstrom": 2.197, "share_of_its_oxygens_on_Si": 0.7, "share_of_its_oxygens_on_Hf": 0.4}}, "Si_O_Si_bridges": 39, "oxygens_on_one_Si": 18, "O_O_bonds": 0}, "structure_from_the_learned_potentials": {"cell_angstrom": [10.5, 10.5, 29.0], "elements": "Si O O Si O O Si O O O O O O O O O O O Si Si O Si O O O O Si Si O O Si O O Si Si O Si O Si Si O O O O Si Si O O O O O O O Si Si O O O Si Si Si O O Si O O O Si O O O Si O Hf Hf O Hf O O O Hf O O Hf O O O O O O Hf Hf Hf O O O O Hf O Hf Hf O O Hf Hf O O Hf O Hf Hf O Hf O Hf O Hf O O O O O Hf O O Hf O O O Hf O O O O O O O O O O O Hf O Hf Lu O Gd Lu O O Gd O Gd O Gd O O O O O O Gd O Gd", "tags": "11011001011100100110111101100100010001010000011110010010001101101000101011122212211221222112121122221112122112222112111122112212112121122122111211111111111111111111", "positions_angstrom": [[3.462, 8.174, 10.582], [3.392, 6.843, 9.622], [6.627, 9.704, 5.317], [9.633, 2.05, 14.112], [5.224, 7.609, 15.781], [6.718, 4.893, 7.51], [4.509, 2.993, 8.224], [5.873, 2.959, 9.117], [7.6, 8.615, 7.608], [10.053, 1.125, 12.813], [7.002, 6.623, 12.022], [6.374, 10.375, 9.592], [5.556, 5.339, 5.173], [1.045, 4.351, 5.834], [3.773, 9.63, 9.772], [8.348, 3.036, 8.174], [1.243, 9.675, 5.448], [7.6, 4.803, 10.025], [3.247, 3.935, 14.24], [0.204, 8.68, 6.224], [4.714, 7.947, 11.605], [6.674, 0.255, 11.172], [2.185, 8.252, 11.509], [10.458, 7.616, 10.065], [4.457, 6.346, 7.293], [8.088, 1.046, 11.238], [7.812, 5.274, 11.557], [7.862, 9.688, 6.393], [9.864, 2.401, 6.137], [3.664, 2.812, 13.113], [4.021, 10.445, 8.333], [7.293, 3.114, 5.725], [2.915, 6.08, 5.2], [1.033, 3.087, 9.856], [3.371, 5.82, 8.356], [4.822, 3.277, 6.644], [7.117, 3.914, 8.754], [8.709, 9.468, 9.579], [1.555, 5.878, 6.09], [6.297, 7.901, 11.394], [3.652, 4.265, 8.773], [3.831, 10.454, 5.213], [1.917, 5.953, 7.671], [3.85, 1.557, 8.423], [6.113, 4.17, 6.172], [9.735, 1.065, 11.158], [6.584, 7.786, 9.796], [4.811, 4.472, 14.616], [8.069, 2.498, 14.371], [1.891, 1.73, 6.066], [5.171, 9.845, 7.352], [10.102, 2.453, 10.433], [8.015, 0.734, 6.882], [0.844, 2.901, 6.57], [8.469, 7.003, 16.017], [9.223, 9.119, 5.715], [2.683, 10.059, 7.498], [0.941, 3.118, 8.184], [10.269, 9.055, 9.441], [7.254, 9.063, 9.09], [2.395, 0.167, 6.011], [7.21, 4.186, 12.592], [6.892, 9.316, 11.952], [8.362, 2.306, 6.703], [0.176, 10.365, 10.478], [4.749, 7.971, 5.294], [0.517, 7.113, 5.832], [4.431, 6.442, 5.679], [3.258, 6.208, 16.729], [0.293, 8.938, 7.831], [1.194, 4.597, 10.36], [5.069, 9.499, 5.752], [8.002, 8.482, 15.633], [1.194, 2.579, 19.751], [9.025, 8.783, 19.019], [3.719, 9.062, 22.007], [4.837, 7.314, 22.296], [6.202, 0.311, 23.768], [4.736, 7.24, 20.168], [3.718, 5.568, 22.008], [4.834, 0.313, 22.294], [2.168, 0.554, 14.119], [2.17, 10.362, 16.847], [7.5, 9.056, 23.397], [3.719, 2.065, 22.006], [10.267, 9.368, 17.555], [8.97, 5.56, 22.008], [6.246, 2.057, 21.81], [8.644, 0.307, 23.819], [7.331, 5.805, 15.722], [9.309, 2.235, 17.165], [2.252, 9.061, 23.401], [6.255, 5.861, 19.722], [3.395, 3.815, 23.82], [2.332, 8.218, 18.541], [5.228, 5.448, 18.112], [8.644, 3.805, 23.818], [4.834, 3.816, 22.294], [8.649, 7.309, 23.825], [7.497, 2.056, 23.394], [5.819, 9.083, 19.542], [2.817, 3.648, 19.532], [1.04, 5.443, 18.08], [2.249, 2.063, 23.396], [3.337, 8.363, 16.562], [0.953, 3.813, 23.77], [8.971, 9.056, 22.007], [1.352, 9.952, 18.683], [4.138, 9.73, 15.367], [10.088, 7.308, 22.299], [10.084, 3.808, 22.295], [1.0, 9.052, 21.817], [7.5, 5.558, 23.397], [9.981, 3.654, 20.161], [5.276, 5.74, 16.115], [3.401, 7.315, 23.827], [7.572, 2.875, 20.155], [9.961, 7.183, 20.027], [7.867, 4.705, 19.48], [0.433, 1.794, 18.115], [6.248, 9.055, 21.813], [6.207, 7.309, 23.77], [3.524, 1.183, 15.655], [5.569, 3.578, 20.088], [6.203, 3.812, 23.768], [2.249, 5.564, 23.4], [7.346, 9.762, 18.414], [0.996, 2.057, 21.812], [8.881, 6.96, 17.623], [4.199, 2.036, 19.347], [6.247, 5.558, 21.812], [9.859, 1.135, 15.482], [0.997, 5.557, 21.814], [2.432, 0.965, 19.656], [9.386, 4.123, 17.171], [3.395, 0.314, 23.818], [8.969, 2.056, 22.004], [4.308, 1.684, 17.527], [0.958, 7.308, 23.775], [0.954, 0.313, 23.769], [5.118, 0.411, 20.186], [9.732, 5.515, 18.815], [7.267, 7.552, 19.664], [10.085, 0.307, 22.295], [1.291, 5.797, 15.749], [10.391, 3.462, 14.242], [2.942, 6.056, 18.921], [8.709, 4.713, 14.158], [9.741, 6.39, 15.169], [7.841, 1.969, 18.527], [2.998, 0.978, 12.043], [2.134, 2.096, 10.533], [0.717, 9.841, 15.253], [2.752, 3.133, 15.564], [6.192, 9.671, 16.139], [1.64, 7.903, 15.495], [9.316, 5.521, 12.15], [10.137, 10.309, 19.991], [5.452, 1.068, 11.851], [2.268, 5.182, 13.934], [5.486, 1.301, 15.123], [5.951, 2.601, 13.46], [4.825, 9.065, 17.888], [0.867, 6.336, 11.426]]}, "structure_after_r2SCAN": {"cell_angstrom": [10.5, 10.5, 29.0], "elements": "Si O O Si O O Si O O O O O O O O O O O Si Si O Si O O O O Si Si O O Si O O Si Si O Si O Si Si O O O O Si Si O O O O O O O Si Si O O O Si Si Si O O Si O O O Si O O O Si O Hf Hf O Hf O O O Hf O O Hf O O O O O O Hf Hf Hf O O O O Hf O Hf Hf O O Hf Hf O O Hf O Hf Hf O Hf O Hf O Hf O O O O O Hf O O Hf O O O Hf O O O O O O O O O O O Hf O Hf Lu O Gd Lu O O Gd O Gd O Gd O O O O O O Gd O Gd", "tags": "11011001011100100110111101100100010001010000011110010010001101101000101011122212211221222112121122221112122112222112111122112212112121122122111211111111111111111111", "positions_angstrom": [[3.545, 8.19, 10.608], [3.4, 6.84, 9.663], [6.627, 9.704, 5.317], [10.218, 1.767, 13.822], [5.918, 7.413, 15.046], [6.718, 4.893, 7.51], [4.509, 2.993, 8.224], [5.868, 2.972, 9.136], [7.6, 8.615, 7.608], [10.46, 0.823, 12.531], [7.015, 6.372, 12.069], [6.727, 10.129, 9.582], [5.556, 5.339, 5.173], [1.045, 4.351, 5.834], [3.911, 9.629, 9.77], [8.348, 3.036, 8.174], [1.243, 9.675, 5.448], [7.665, 4.806, 9.986], [3.816, 3.721, 13.892], [0.204, 8.68, 6.224], [4.76, 7.817, 11.632], [6.87, -0.036, 11.156], [2.366, 8.544, 11.605], [11.126, 7.545, 10.009], [4.457, 6.346, 7.293], [8.231, 0.843, 11.361], [8.042, 5.233, 11.494], [7.862, 9.688, 6.393], [9.864, 2.401, 6.137], [4.148, 2.581, 12.786], [4.021, 10.445, 8.333], [7.293, 3.114, 5.725], [2.915, 6.08, 5.2], [1.056, 3.007, 9.836], [3.371, 5.82, 8.356], [4.822, 3.277, 6.644], [7.117, 3.914, 8.754], [8.838, 8.601, 9.772], [1.555, 5.878, 6.09], [6.331, 7.66, 11.428], [3.652, 4.265, 8.773], [3.831, 10.454, 5.213], [1.917, 5.953, 7.671], [3.85, 1.557, 8.423], [6.113, 4.17, 6.172], [9.856, 0.939, 10.998], [6.521, 7.549, 9.806], [5.407, 4.252, 14.169], [8.726, 2.33, 14.284], [1.891, 1.73, 6.066], [5.171, 9.845, 7.352], [10.082, 2.393, 10.362], [8.015, 0.734, 6.882], [0.844, 2.901, 6.57], [9.333, 6.85, 15.5], [9.223, 9.119, 5.715], [2.683, 10.059, 7.498], [0.941, 3.118, 8.184], [10.407, 8.81, 9.404], [7.392, 8.706, 9.138], [2.395, 0.167, 6.011], [7.819, 3.995, 12.489], [7.034, 9.042, 11.98], [8.362, 2.306, 6.703], [0.078, 10.282, 10.136], [4.749, 7.971, 5.294], [0.517, 7.113, 5.832], [4.431, 6.442, 5.679], [4.091, 5.982, 16.237], [0.293, 8.938, 7.831], [1.272, 4.478, 10.416], [5.069, 9.499, 5.752], [8.954, 8.361, 15.131], [2.047, 2.327, 19.117], [9.883, 8.564, 18.582], [4.667, 8.782, 21.396], [5.784, 7.034, 21.685], [7.149, 0.031, 23.158], [5.66, 6.968, 19.589], [4.665, 5.288, 21.397], [5.782, 0.033, 21.683], [2.615, 0.433, 13.912], [2.974, 10.055, 16.474], [8.448, 8.776, 22.786], [4.667, 1.785, 21.395], [11.172, 9.088, 17.167], [9.917, 5.28, 21.397], [7.193, 1.777, 21.199], [9.592, 0.027, 23.208], [8.121, 5.723, 15.242], [10.087, 2.173, 16.579], [3.199, 8.781, 22.79], [7.138, 5.587, 19.11], [4.343, 3.535, 23.209], [3.287, 7.924, 18.107], [6.138, 5.225, 17.49], [9.592, 3.525, 23.207], [5.782, 3.536, 21.683], [9.597, 7.029, 23.214], [8.444, 1.776, 22.784], [6.704, 8.818, 18.918], [3.697, 3.369, 19.029], [1.903, 5.14, 17.668], [3.196, 1.783, 22.785], [4.124, 8.13, 16.049], [1.9, 3.533, 23.159], [9.919, 8.776, 21.396], [2.267, 9.603, 18.297], [4.731, 9.532, 14.782], [11.036, 7.028, 21.688], [11.032, 3.528, 21.684], [1.948, 8.772, 21.206], [8.447, 5.278, 22.786], [10.827, 3.384, 19.585], [6.04, 5.58, 15.521], [4.348, 7.035, 23.216], [8.498, 2.647, 19.593], [10.863, 6.952, 19.506], [8.758, 4.464, 18.887], [1.219, 1.707, 17.482], [7.195, 8.775, 21.202], [7.155, 7.029, 23.159], [4.113, 0.946, 15.28], [6.464, 3.347, 19.528], [7.15, 3.532, 23.157], [3.196, 5.284, 22.789], [8.288, 9.612, 18.092], [1.943, 1.777, 21.201], [9.824, 6.783, 17.081], [5.055, 1.779, 18.86], [7.194, 5.278, 21.201], [10.497, 0.818, 15.137], [1.945, 5.277, 21.203], [3.269, 0.715, 19.103], [10.226, 4.089, 16.534], [4.343, 0.034, 23.208], [9.916, 1.776, 21.393], [5.027, 1.472, 17.052], [1.905, 7.028, 23.164], [1.901, 0.033, 23.158], [5.954, 0.101, 19.605], [10.573, 5.313, 18.289], [8.158, 7.261, 19.026], [11.033, 0.027, 21.684], [2.013, 5.553, 15.442], [11.051, 3.138, 13.82], [3.865, 5.726, 18.449], [9.409, 4.457, 13.876], [10.561, 6.209, 14.6], [8.686, 1.793, 17.956], [3.22, 0.746, 11.802], [2.105, 1.945, 10.453], [1.294, 9.474, 14.89], [3.39, 2.956, 15.26], [6.899, 9.48, 15.286], [2.379, 7.614, 15.15], [9.548, 5.648, 11.945], [11.045, 10.145, 19.518], [5.619, 0.777, 11.702], [2.843, 4.975, 13.585], [6.104, 1.067, 14.712], [6.468, 2.379, 13.076], [5.808, 8.821, 17.206], [1.203, 6.236, 11.525]]}, "run_times": ["melt and quench of 2 cells with the learned potential PET-MAD, 64 runs (164 atoms): 1,991 to 5,593 s each on 4 vCPUs (AMD EPYC, Intel Xeon).", "r²SCAN relaxation in VASP, 128 runs (164 atoms): 2,190 to 6,919 s each on 16 vCPUs (AMD EPYC, Intel Xeon).", "a step, with no result as it stopped with an error, 8 runs: 3,705 to 4,633 s each on 16 vCPUs (AMD EPYC, Intel Xeon)."]}